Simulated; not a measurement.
{"reaction": "P(SiMe3)3 → P(SiMe3)2 + SiMe3", "what": "Loss of SiMe3 from tris(trimethylsilyl)phosphine as a radical, in the gas", "ligands": {"SiMe3": "trimethylsilyl"}, "about": "Each species is calculated as one uncharged molecule in vacuum, in its lowest form found, whatever its form in a real solid, liquid or vapour. Molecules are chosen to fill series, and some have never been made.", "series": ["Loss of SiMe3 from M(SiMe3)3 as a radical, in the gas", "Loss of X from PX3 as a radical, in the gas", "Loss of SiMe3 from P(SiMe3)Z2 as a radical, in the gas"], "method": {"program": "The DFT code, in Gaussian basis sets, with all electrons and scalar relativity (X2C).", "structures": "Shapes, conformers and spins were searched with the learned potential OrbMol-v2. The lowest few of each spin were then relaxed in PBE0-D3(BJ), which also gave the harmonic vibrations. That used x2c-TZVPPall on C and H, and the energies' basis on other atoms.", "energies": "Single points on those structures, each with a search for lower electronic states, in x2c-TZVPPall (quadruple zeta from K on) with added diffuse functions, and with no counterpoise correction. Open shells are unrestricted, and so is a singlet where that lowers it. Each species has the spin that is lowest in ωB97M-V, which is the main method. ωB97M(2) is a double hybrid.", "CCSD(T)": "On restricted Hartree–Fock orbitals, in x2c-TZVPPall, plus MP2's change on going to x2c-QZVPPall with added diffuse functions. Hf to Hg instead have cc-pwCVTZ-PP and cc-pwCVQZ-PP, with core potentials. The valence is correlated, with any shells just under it, and the rest is frozen. It isn't extrapolated to a complete basis.", "thermal_terms": "An ideal gas at 1 bar, of rigid rotors with PBE0-D3(BJ)'s unscaled harmonic vibrations. The entropy of modes under about 100 cm⁻¹ is damped by Grimme's formula. Only one conformer counts, so entropies and free energies of floppy molecules are rough. All the methods share these terms, and the spin–orbit shift.", "charges_and_bond_orders": "Intrinsic charges and spin populations come from the DFT code's own form of intrinsic atomic orbitals, and bond orders are Wiberg–Mayer indices in similar orbitals.", "spin_orbit_coupling": "Only degenerate radicals' first-order lowering is counted, from their PBE0 orbitals, or for a free atom from the DFT code's built-in PBE atom."}, "check_against_measurements": "On 36 measured main-group bond enthalpies (nearly all to H, halogens or alkyls, and none of them to Ga or In), ωB97M-V is off by a mean of 10 kJ/mol (3.1%), and passes the marks that were set beforehand. Its changes between like molecules are 18% off, and 40 of the 40 clear ones have the right sign. The other methods' mean errors are PBE0-D3(BJ) 4.7% on 39, r²SCAN-D4 5.4% on 39, ωB97M(2) 3.3%, CCSD(T) 3.3% on 38. Cases that the two ωB97M functionals were probably fitted to don't count for those.", "check_of_the_search": "Of 139 random reactions that were searched again, with 2.5 times the effort and other random starts, 0 of 263 species and 2 of 32 saddles came out over 4 kJ/mol lower. The largest fall in a barrier was 41 kJ/mol (13%). The reaction enthalpies moved by a mean of 0.1 kJ/mol (0.04%). That leaves out 1 whose repeat hadn't ended.", "products_less_reactants": {"enthalpy_at_298_K_kJ_per_mol": {"ωB97M-V": 340.2, "PBE0-D3(BJ)": 324.6, "r²SCAN-D4": 309.3, "ωB97M(2)": 337.7, "CCSD(T)": 332.3}, "agreement": "The 5 values agree on its sign. They span 31 kJ/mol, or 9% of ωB97M-V's.", "its_parts_kJ_per_mol": {"ωB97M-V electronic energy": 348.9, "spin–orbit shift": 0.0, "PBE0-D3(BJ) zero-point energy": -10.3, "heating to 298 K": 1.6}, "PBE0-D3(BJ)_entropy_at_298_K_J_per_mol_K": 212, "ωB97M-V_Gibbs_energy_at_1_bar_kJ_per_mol": {"298 K": 277, "500 K": 233, "700 K": 191}, "D3(BJ)_dispersion's_part_of_PBE0's_value_kJ_per_mol": 33.6}, "the_broken_bond_in_PBE0-D3(BJ)": {"ligand": "SiMe3", "distances_Å": {"P–Si": 2.252}, "bond_order": 0.94, "relaxed_force_constant_N_per_m": 182, "ligand's_intrinsic_charge_e": 0.15, "ligand's_Bader_charge_e": 0.6, "electronic_energy_to_part_the_unrelaxed_fragments_kJ_per_mol": 336, "their_relaxation_afterwards_kJ_per_mol": {"the rest": -3, "the ligand": -1}}, "ceilings_on_the_rate": {"method": "A rough ceiling, as no path was searched: the equilibrium constant, times the rate at which the two products would rejoin if every collision of hard spheres 5 Å across did so, and at most kT/h. A barrier to rejoining, a change of spin or the need to line up makes the real rate lower, perhaps by powers of ten. It's the forward rate alone, in the high-pressure limit, so a small molecule at a reactor's pressure can be far slower, and a surface far faster. The rates aren't checked against measurements, and an error of 10 kJ/mol changes one 8-fold at 300 °C. The methods share their entropies, whose error can be tenfold too, and isn't in the spread.", "200 °C": {"log10_of_the_rate_per_s": {"ωB97M-V": -16.7, "PBE0-D3(BJ)": -14.9, "r²SCAN-D4": -13.3, "ωB97M(2)": -16.4, "CCSD(T)": -15.8}, "spread_across_methods_in_powers_of_ten": 3.4, "in_ωB97M-V": {"set_by": "the products' parting", "ΔH_kJ_per_mol": 338, "log10_of_the_prefactor_of_exp(−ΔH/RT)_per_s": 20.7}}, "300 °C": {"log10_of_the_rate_per_s": {"ωB97M-V": -10.2, "PBE0-D3(BJ)": -8.7, "r²SCAN-D4": -7.3, "ωB97M(2)": -9.9, "CCSD(T)": -9.4}, "spread_across_methods_in_powers_of_ten": 2.8, "in_ωB97M-V": {"set_by": "the products' parting", "ΔH_kJ_per_mol": 337, "log10_of_the_prefactor_of_exp(−ΔH/RT)_per_s": 20.5}}, "400 °C": {"log10_of_the_rate_per_s": {"ωB97M-V": -5.6, "PBE0-D3(BJ)": -4.4, "r²SCAN-D4": -3.2, "ωB97M(2)": -5.4, "CCSD(T)": -5.0}, "spread_across_methods_in_powers_of_ten": 2.4, "in_ωB97M-V": {"set_by": "the products' parting", "ΔH_kJ_per_mol": 335, "log10_of_the_prefactor_of_exp(−ΔH/RT)_per_s": 20.4}}}, "species": [{"species": "P(SiMe3)3", "name": "tris(trimethylsilyl)phosphine", "formula": "C9H27PSi3", "spin": "singlet", "starts_relaxed": {"by the learned potential": 32, "by DFT, until clearly higher": 1}, "in_PBE0-D3(BJ)": {"bonds_to_the_centre": [{"ligand": "SiMe3", "count": 3, "distances_Å": {"P–Si": 2.252}, "bond_order": 0.94, "relaxed_force_constant_N_per_m": 182, "ligand's_intrinsic_charge_e": 0.15}], "angles_degrees": {"Si–P–Si": [104]}, "centre's_charge_e": {"intrinsic": -0.45, "Bader": -1.8}, "dipole_moment_D": 1.18, "highest_filled_level_eV": -6.25, "orbital_gap_eV": 5.93, "zero_point_energy_kJ_per_mol": 886.6, "entropy_at_298_K_J_per_mol_K": 658, "strongest_harmonic_infrared_bands_[cm⁻¹,km/mol]": [[843, 372], [856, 287], [862, 255], [1268, 141], [1276, 103]], "atoms_Å": "P 0.000 0.000 0.000; C -0.759 1.976 -2.606; Si 0.320 0.503 -2.171; C -0.277 -0.970 -3.165; C 2.091 0.889 -2.664; H -1.795 1.804 -2.308; H -0.741 2.133 -3.688; H -0.417 2.896 -2.130; H -1.324 -1.183 -2.942; H 0.301 -1.869 -2.946; H -0.190 -0.765 -4.236; H 2.495 1.729 -2.097; H 2.748 0.031 -2.513; H 2.124 1.150 -3.726; C 1.622 3.081 0.371; Si 0.281 1.964 1.064; C -1.361 2.867 0.981; C 0.664 1.614 2.868; H 1.402 3.387 -0.653; H 2.597 2.593 0.376; H 1.692 3.986 0.980; H -1.652 3.087 -0.047; H -2.152 2.264 1.432; H -1.300 3.813 1.526; H 0.643 2.550 3.433; H 1.649 1.166 3.003; H -0.078 0.942 3.303; C 2.054 -2.561 -0.703; Si 1.826 -1.192 0.560; C 1.469 -1.986 2.221; C 3.427 -0.218 0.686; H 2.352 -2.178 -1.680; H 1.134 -3.135 -0.829; H 2.835 -3.246 -0.361; H 1.309 -1.240 3.001; H 0.573 -2.607 2.164; H 2.307 -2.620 2.525; H 3.379 0.539 1.471; H 4.248 -0.898 0.930; H 3.670 0.283 -0.252"}}, {"species": "P(SiMe3)2", "name": "bis(trimethylsilyl)phosphorus", "formula": "C6H18PSi2", "spin": "doublet", "⟨S²⟩_in_ωB97M-V": 0.753, "starts_relaxed": {"by the learned potential": 32, "by DFT, until clearly higher": 1}, "in_PBE0-D3(BJ)": {"bonds_to_the_centre": [{"ligand": "SiMe3", "count": 2, "distances_Å": {"P–Si": 2.257}, "bond_order": 0.96, "relaxed_force_constant_N_per_m": 178, "ligand's_intrinsic_charge_e": 0.15}], "angles_degrees": {"Si–P–Si": [102]}, "centre's_charge_e": {"intrinsic": -0.3, "Bader": -1.21}, "centre's_intrinsic_spin_population": 0.96, "dipole_moment_D": 1.63, "highest_filled_level_eV": -6.56, "orbital_gap_eV": 3.56, "zero_point_energy_kJ_per_mol": 588.8, "entropy_at_298_K_J_per_mol_K": 534, "strongest_harmonic_infrared_bands_[cm⁻¹,km/mol]": [[844, 225], [855, 308], [878, 81], [1267, 115], [3125, 53]], "atoms_Å": "P 0.000 0.000 0.000; C -0.066 -3.105 1.313; Si 0.730 -1.427 1.589; C 0.142 -0.737 3.230; C 2.598 -1.607 1.659; H -1.155 -3.021 1.289; H 0.202 -3.779 2.131; H 0.259 -3.560 0.377; H -0.943 -0.615 3.237; H 0.589 0.239 3.431; H 0.415 -1.409 4.049; H 3.004 -2.065 0.756; H 3.082 -0.639 1.796; H 2.869 -2.241 2.508; C 0.451 0.175 -3.281; Si 1.289 -0.550 -1.768; C 2.978 0.246 -1.568; C 1.478 -2.400 -2.027; H 0.320 1.254 -3.176; H -0.535 -0.268 -3.435; H 1.050 -0.009 -4.177; H 2.888 1.326 -1.434; H 3.520 -0.157 -0.712; H 3.578 0.067 -2.466; H 2.035 -2.582 -2.951; H 0.505 -2.886 -2.123; H 2.017 -2.881 -1.211"}}, {"species": "SiMe3", "name": "trimethylsilyl radical", "formula": "C3H9Si", "smiles": "C[Si](C)C", "spin": "doublet", "⟨S²⟩_in_ωB97M-V": 0.751}], "run_times": ["search over shapes, conformers and spins, with the learned potential OrbMol-v2, 3 runs (13 to 40 atoms): 19 to 147 s each on 4 vCPUs (AMD EPYC).", "PBE0-D3(BJ) relaxations and vibrations, in the DFT code, 2 runs (27 to 40 atoms): 177 to 313 s each on 16 vCPUs (AMD EPYC).", "single points in four functionals, with PBE0's charges and bond orders, in the DFT code, 2 runs (27 to 40 atoms): 124 to 258 s each on 16 vCPUs (AMD EPYC).", "PBE0-D3(BJ) relaxations and vibrations, in the DFT code (13 atoms): 36 s on 4 vCPUs (AMD EPYC).", "single points in four functionals, with PBE0's charges and bond orders, in the DFT code (13 atoms): 38 s on 4 vCPUs (AMD EPYC).", "CCSD(T) in a triple-zeta basis, and MP2 in a quadruple-zeta one, in the DFT code, 2 runs (27 to 40 atoms): 57 to 74 s each on one H200.", "CCSD(T) in a triple-zeta basis, and MP2 in a quadruple-zeta one, in the DFT code (13 atoms): 49 s on 16 vCPUs (AMD EPYC).", "PBE0-D3(BJ) single points of the two unrelaxed fragments, in the DFT code (27 atoms): 18 s on 16 vCPUs (AMD EPYC)."]}